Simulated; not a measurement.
{"formula": "MgMnV2O6", "space_group": "Cm", "property": "effective masses", "method": {"name": "r²SCAN+U without spin–orbit coupling or phonons, as the bare bands' conductivity masses, averaged over each edge's carriers at 300 K", "program": "The DFT code and BoltzTraP2 26.3.1"}, "notes": ["A carrier's mass is the harmonic mean over directions.", "The distance to the next band is the least at one k-point, among the states within 0.1 eV of the edge.", "The masses are averaged over magnetic domains.", "The moments are held in their order, which a real crystal may have lost at 300 K. Another order, even of nearly the same energy, can halve or double a heavy mass.", "Values are capped at 50 mₑ. A heavier mass is only rough, and the interpolation's noise can make it far too light.", "These masses can depend strongly on the U, and with the same U two codes differed by a quarter in one of our tests. Real carriers in such a crystal may hop as small polarons, which are left out.", "The remaining notes are on the crystal's structure and ground state.", "In our tests on oxides, the gap in r²SCAN with a U missed measured ones by 0.5 eV on average, and was about as often too wide as too narrow.", "r²SCAN+U can choose the wrong magnetic order, or give one to a crystal that really has none."], "caution": "Some of these results are doubtful; see the notes after them.", "values": {"electron_mass_mₑ": 8.2, "electron_masses_by_direction_mₑ": {"at 14° from the normal to the ab plane": 5.9, "at 14° from a": 7.3, "along b": 17}, "electron_density_of_states_mass_mₑ": 8.7, "effective_density_of_conduction_states_at_300_K_per_cm3": 6.4e+20, "distance_to_the_next_conduction_band_of_its_spin_eV": 0.07, "hole_mass_mₑ": 5.5, "hole_masses_by_direction_mₑ": {"at 2° from c": 2.0, "along b": 46, "at 2° from the normal to the bc plane": "over 50"}, "hole_density_of_states_mass_mₑ": 12, "effective_density_of_valence_states_at_300_K_per_cm3": 9.8e+20, "distance_to_the_next_valence_band_of_its_spin_eV": 0.08}, "structure": {"cell": {"a": 9.626, "b": 3.805, "c": 6.861, "beta": 88.57}, "sites": [["Mg", "2a", 0, 0, 0], ["Mn", "2a", 0.3959, 0, 0.297], ["V", "2a", 0.0609, 0, 0.5507], ["V", "2a", 0.3392, 0, 0.7582], ["O", "2a", 0.1671, 0, 0.832], ["O", "2a", 0.2351, 0, 0.4854], ["O", "2a", 0.4311, 0, 0.9991], ["O", "2a", 0.5095, 0, 0.5706], ["O", "2a", 0.893, 0, 0.7391], ["O", "2a", 0.9829, 0, 0.2965]], "relaxed_in": "r²SCAN+U (U = 1.7 eV on Mn and 1 eV on V)", "starting_structure": "a calculated one from the Materials Project"}, "ground_state": {"method": "r²SCAN+U", "program": "dft", "energy_above_hull_meV_per_atom": 82, "magnetic_order": "antiferromagnetic"}, "notes_on_the_results": {"notes": ["Holes: 1.98 mₑ at 2° from c, 45.5 along b and 62 at 2° from the normal to the bc plane, with a harmonic mean of 5.51. Their density-of-states mass, with all bands and valleys, is 11.5 mₑ. At the edge's own wavevector, the next band of its spin lies 0.19 eV lower. Among the states within 0.1 eV of the edge, that vertical distance falls to about 0.08 eV.", "The gap of these bands, 1.38 eV, is well under HSE06's, 2.48, but HSE06 can overstate the gaps of such compounds, so either may be the nearer.", "The magnetic cell is twice as large as the crystal's primitive cell. That folds the bands, so the next band can be the same one, brought from another wavevector.", "The remaining notes are on the crystal's structure and ground state.", "Another structure of this formula, one from the Materials Project in space group Cm too but with its atoms arranged differently, lies 26 meV per atom below the crystal."], "on_the_method": {"known_error": "We have no test on magnets or on bands as narrow as its electrons' and holes', whose masses depend strongly on the functional and the U, and whose real carriers often hop as small polarons."}}, "run_times": {"this_property": ["r²SCAN+U single point with band energies, 5 runs (20 atoms, 168 k-points, spin-polarised): from 54 s (bands at 64 k-points) to 1.9 min (bands at 320 k-points) on 16 vCPUs (AMD EPYC), summing to 7.0 min.", "BoltzTraP2, band interpolation and Boltzmann transport (20 atoms, 14 bands, 439 irreducible k-points): 14 s on 4 vCPUs (Intel Xeon).", "Together these used 1.9 vCPU-hours."]}}